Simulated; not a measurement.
{"formula": "TiF3", "space_group": "Cmmm", "property": "electronic permittivity and Born charges", "method": {"name": "HSE06 perturbation theory, with the ions held, on the structure from r²SCAN+U (U = 1.4 eV on Ti), in its magnetic order", "program": "dft", "known_error": "In our tests of HSE06 on 15 magnetic insulators, beside four in which it gave no value or didn't finish, the electronic permittivity was typically 6% from the measured one, and no crystal's mean error was much over 10%, except in two compounds of Eu, whose values were 20 and 51% too high."}, "notes": ["The indices and the reflectance, at normal incidence, hold well below the gap and above the vibrations, and the polarisability is by Clausius and Mossotti's relation. A single permittivity is a mean over directions, and the single index and the reflectance follow from the mean electronic permittivity. The principal indices are listed lowest first, and the birefringence is their spread.", "Tensors have x along a and y in the plane of a and b, and a Born tensor is that of the atom at its site's listed position, with a row for each direction of the field. An element's sites are numbered in the structure's order.", "The structure's stability wasn't tested in HSE06.", "The remaining notes are on the crystal's structure and ground state.", "In our tests on five chlorides and bromides, the gap in r²SCAN with a U was up to 1.5 eV too narrow. We have tested no fluoride, whose gap may be several eV too narrow.", "r²SCAN+U can choose the wrong magnetic order, or give one to a crystal that really has none.", "A U can give moments to a compound with one d electron that really has none, as it does the metal SrVO₃, and VO₂, whose ions really pair.", "With a U, an order of the d orbitals can distort a crystal far more than it really does."], "caution": "Some of these results are doubtful; see the notes after them.", "structure": {"cell": {"a": 5.422, "b": 5.707, "c": 3.971}, "sites": [["Ti", "2a", 0, 0, 0], ["F", "2d", 0, 0, 0.5], ["F", "4e", 0.25, 0.25, 0]], "relaxed_in": "r²SCAN+U (U = 1.4 eV on Ti)", "starting_structure": "a calculated one from the Materials Project"}, "values": {"electronic_permittivity": 2.2, "refractive_index": 1.48, "principal_refractive_indices": [1.483, 1.483, 1.483], "birefringence": 0.001, "reflectance_below_the_gap": 0.038, "electronic_polarisability_Å3_per_formula_unit": 4.19, "electronic_permittivity_tensor": [[2.2, 0, 0], [0, 2.2, 0], [0, 0, 2.2]], "born_charges_e": [{"site": "Ti", "mean": 3.84, "tensor": [[3.87, 0, 0], [0, 3.94, 0], [0, 0, 3.71]]}, {"site": "F1", "mean": -1.26, "tensor": [[-0.54, 0, 0], [0, -0.68, 0], [0, 0, -2.55]]}, {"site": "F2", "mean": -1.29, "tensor": [[-1.66, -1.02, 0], [-0.98, -1.63, 0], [0, 0, -0.58]]}]}, "ground_state": {"method": "r²SCAN+U", "program": "dft", "energy_above_hull_meV_per_atom": 19, "magnetic_order": "antiferromagnetic"}, "notes_on_the_results": {"notes": ["Where the gap without exact exchange is narrow or closed, as it is here, HSE06's electronic permittivity can be far off.", "The remaining notes are on the crystal's structure and ground state.", "The crystal's relaxation began in space group Pm-3m with 4 atoms in the primitive cell, and didn't keep that symmetry.", "The crystal lies 19 meV per atom above another structure of this formula, one from the Materials Project in space group C2/c."]}, "run_times": {"this_property": ["HSE06 single point (8 atoms, 4×4×4 k-mesh, spin-polarised): 56 s on 16 vCPUs (AMD EPYC).", "HSE06 DFPT permittivity and Born charges with their ground state (8 atoms, 4×4×4 k-mesh, 4×4×4 k-mesh for the field's response in a reduced basis, 6×6×6 k-mesh for the sum of the electric susceptibility, 3×3×3 k-mesh for the exact exchange in that response, spin-polarised): 19 min on 16 vCPUs (AMD EPYC).", "Together these used 5.4 vCPU-hours."]}}